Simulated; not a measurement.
{"formula": "LiAu3", "space_group": "Pm-3m", "property": "Seebeck coefficient against doping and temperature", "of": {"carriers": "electrons"}, "method": {"name": "Boltzmann equation at a constant relaxation time, on HSE06's bands with spin–orbit coupling, as our own script fitted them to its levels and r²SCAN's", "program": "The DFT code and BoltzTraP2 26.3.1", "known_error": "In our tests on five undoped semimetals at 300 K, it had the wrong sign in two, and missed the measured coefficients by 8 to 79 μV/K, while it gave another, Fe₂VAl, a false gap of about 1 eV. In later tests with the DFT code on ScAs and WSi₂, whose bands overlap by over 1 eV, it had the right signs, and missed their small coefficients by up to 7 μV/K. Our only test on a doped crystal whose bands overlap by over 0.1 eV in r²SCAN was Cu₃SbSe₄, which is really a semiconductor, and there it missed measured coefficients by up to 370 μV/K."}, "notes": ["Each mass is that of one parabolic band with as many electrons and the same conductivity or Seebeck coefficient. Those are of the electrons alone, and count the undoped crystal's own among them.", "While one sign of carrier conducts, the coefficient depends on how the relaxation time changes with energy, and not on its length. The second set of values has scattering in proportion to the density of states, which in doped crystals missed measurements by more, nearly always falling short, and sometimes had the wrong sign. Among undoped semimetals it had the measured sign in CoSi, NbP, NbAs, TaAs and ScAs, but on r²SCAN's bands not in Fe₂VAl.", "Doping only moves the Fermi level in the static crystal's bands, which is crude at 10²¹ per cm³. Phonon drag and polarons are left out, and whether the crystal can be so doped or so heated isn't calculated."], "caution": "Some of these results are doubtful; see the notes after them.", "structure": {"cell": {"a": 4.024}, "sites": [["Li", "1a", 0, 0, 0], ["Au", "3c", 0, 0.5, 0.5]], "relaxed_in": "r²SCAN", "starting_structure": "a measured one from the Crystallography Open Database"}, "values": {"seebeck_coefficient_microvolt_per_K": null}, "ground_state": {"method": "r²SCAN", "program": "dft", "energy_above_hull_meV_per_atom": 0, "magnetic_order": "none"}, "notes_on_the_results": {"notes": ["The fit to HSE06's levels misses by more than our check allows. The interpolation misses further points by about 19 meV, which is more than our check allows. So the figures are only a guide, and aren't counted as this crystal's values.", "The bands are r²SCAN's, corrected by a fit to HSE06's own levels at 79 k-points. Near the edges the fit misses a point that is left out of it by about 33 meV, on average.", "The bands have an overlap of 2.26 eV, against an overlap of 1.97 eV in r²SCAN with spin–orbit coupling. A narrow gap or an overlap can change much with the method, and these results with it.", "Within 0.3 eV of their bottom, the conduction bands have minima at R (one valley). Valleys with a barrier of under 15 meV between them count as one.", "BoltzTraP2 interpolated the bands from 682 k-points that symmetry leaves distinct, and misses further points in and around the overlap by about 19 meV.", "If the real crystal has a gap, even HSE06 may leave it too narrow or closed, since the structure was relaxed without one, which can move the bonds that set it.", "The undoped crystal's own electrons and holes change the coefficient by 10 μV/K or more up to 10²¹ per cm³ at 300 K, up to 10²¹ at 600 K and up to 10²¹ at 900 K, and the second set's often at heavier doping and lower temperature too. Those values hang on the overlap, and on giving electrons and holes the same relaxation time.", "The undoped values hang on the overlap, and the coefficient above all on the assumption that electrons and holes have the same relaxation time. At 600 and 900 K the two sets disagree even in its sign, so the bands alone don't settle it.", "The highest power factor is sought among the dopings of 10¹⁷ to 10²¹ per cm³ that give the coefficient the carriers' own sign, and leave the Fermi level within 0.5 eV of the overlap. At 300, 600 and 900 K it is still rising at one of those limits. At 300, 600 and 900 K its coefficient is under 100 μV/K in size, so the carriers' own conduction of heat would leave a poor thermoelectric."]}, "run_times": {"this_property": ["r²SCAN+SOC single point with band energies, 4 runs (4 atoms, 864 k-points): from 9 s (bands at 10 k-points) to 12 s (bands at 35 k-points) on 4 vCPUs (AMD EPYC), summing to 40 s.", "r²SCAN+SOC single point with band energies, 5 runs (4 atoms, 864 k-points): from 9 s to 12 s (both of those: bands at 125 k-points) on 16 vCPUs (AMD EPYC), summing to 52 s.", "Gaussian-process model of a hybrid's correction to the bands, 5 runs: 2 s each on 4 vCPUs, summing to 10 s.", "HSE06+SOC single point with band energies, 4 runs (4 atoms, 5×5×5 k-mesh, light settings): from 19 s (bands at 16 k-points) to 28 s (bands at 21 k-points) on 16 vCPUs (AMD EPYC), summing to 91 s.", "BoltzTraP2, band interpolation and Boltzmann transport (4 atoms, 8 bands, 682 irreducible k-points): 42 s on 4 vCPUs (Intel Xeon).", "BoltzTraP2, band interpolation and search for valleys (4 atoms, 8 bands, 682 irreducible k-points): 36 s on 4 vCPUs (Intel Xeon).", "Together these used 47 vCPU-minutes."]}}